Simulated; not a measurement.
{"formula": "Li2Mg3Cl8", "space_group": "C2/m", "property": "band gap", "method": {"name": "HSE06, without phonons or spin–orbit coupling, but for the values that name the coupling", "program": "dft"}, "notes": ["HSE06's band edges were sought on its k-mesh, at points where the ground state's bands lie at or near their edges, and where its own levels pointed to a narrower gap. So a place that symmetry doesn't fix is usually taken from those bands, and is only rough.", "Coordinates of k are in the reciprocal axes of the conventional cell."], "values": {"band_gap_eV": 6.86, "gap_type": "indirect, but nearly direct", "valence_top_at": "near k = (0, 0.25, 0)", "conduction_bottom_at": "Γ", "least_direct_gap_eV": 6.88, "least_direct_gap_at": "Γ", "band_gap_with_spin_orbit_eV": 6.85}, "structure": {"cell": {"a": 12.055, "b": 7.237, "c": 6.348, "beta": 95.58}, "sites": [["Li", "4i", 0.2871, 0, 0.9385], ["Mg", "2a", 0, 0, 0], ["Mg", "4h", 0, 0.2553, 0.5], ["Cl", "4i", 0.1111, 0, 0.3482], ["Cl", "4i", 0.3841, 0, 0.6302], ["Cl", "8j", 0.123, 0.2361, 0.8504]], "relaxed_in": "r²SCAN", "starting_structure": "a calculated one from the Alexandria database"}, "ground_state": {"method": "r²SCAN", "program": "dft", "energy_above_hull_meV_per_atom": 14, "band_gap_eV": 6.3, "magnetic_order": "none"}, "notes_on_the_results": {"notes": ["At their nearest, the two edges' k-points lie 0.21 Å⁻¹ apart.", "The gap with spin–orbit coupling is HSE06's, less the 0.01 eV that the coupling takes from the gap in r²SCAN on this structure."], "on_the_method": {"known_error": "In our tests on 19 halides to which it gave over 6 eV, HSE06 was 2 eV narrower than the measured gap on average."}}, "run_times": {"this_property": ["HSE06 single point with band energies (13 atoms, 3×3×3 k-mesh, bands at 6 k-points): 13 s on 16 vCPUs (AMD EPYC).", "r²SCAN+SOC single point with band energies (13 atoms, 32 k-points, with a search for the band edges over many further k-points): 10 s on 16 vCPUs (AMD EPYC).", "Together these used 6.1 vCPU-minutes.", "Of these, the runs added for a study of the band edges with spin–orbit coupling (methods run: r²SCAN+SOC) used 2.7 vCPU-minutes.", "A calculation may also rest on runs that weren't added for it."]}}